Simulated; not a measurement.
{"formula": "Y2TeSe2", "space_group": "Immm", "property": "point defect", "of": {"defect": "Y vacancy"}, "method": {"name": "HSE06 supercell at one k-point, with the atoms held where r²SCAN+rVV10 left them after a search in PBEsol, and corrected for its size", "program": "VASP 6.6.1, with our DFT code for the band gap and the permittivities, and pydefect 0.10.1 for the correction", "known_error": "This sort of defect wasn't checked systematically, but donors' levels deeper than 0.1 eV were 0.3 eV from measured ones on average, and anion vacancies' 0.5 eV; it binds localised holes less deeply than our study in r²SCAN, by up to 2 eV in the widest gaps."}, "notes": ["Charges from +3 to −3 were calculated, in a supercell of 50 atoms whose images lie 12.0 Å apart. There, at one mean-value k-point, away from Γ, VASP relaxed 56 defect structures with PBEsol, and then, with r²SCAN+rVV10, the best at each charge that the defect held. A relaxation stops, often at its first step in the second functional, once it is predicted to gain under 4 meV more in the first or 8 meV in the second, and that gain is counted. One that runs out of steps may have up to 50 meV left. The size correction (after Kumagai and Oba) uses a static permittivity of 11.9 to 16.4 by axis.", "At a charge of −1 or above, the vacancy's holes can bond the anions around it in many ways. So further starting structures brought those anions together, or moved one towards the empty site. The most promising new structures, if any, were also relaxed in r²SCAN+rVV10, and count where it finds them clearly lower. A still lower one isn't ruled out.", "The remaining notes are on the crystal's structure and ground state.", "The gap in r²SCAN+rVV10 is typically 20 to 30% too narrow, by our tests.", "With spin–orbit coupling a gap in r²SCAN+rVV10 is usually too narrow, so it needn't be nearer the real one than the gap without."], "caution": "Some of these results are doubtful; see the notes after them.", "values": {"host_band_gap_eV": 2.14, "stable_charges": [3, 1, -3], "further_charges_may_be_stable": true, "transition_levels": [{"charges": "+3/+1", "above_valence_band_eV": 0.38, "below_conduction_band_eV": 1.76}, {"charges": "+1/-3", "above_valence_band_eV": 0.89, "below_conduction_band_eV": 1.25}]}, "structure": {"cell": {"a": 4.225, "b": 5.631, "c": 13.301}, "sites": [["Y", "4i", 0, 0, 0.1658], ["Te", "2b", 0, 0.5, 0.5], ["Se", "4j", 0.5, 0, 0.3096]], "relaxed_in": "r²SCAN+rVV10", "starting_structure": "a calculated one, made by putting other elements into a structure from the Materials Project or the Crystallography Open Database and relaxing it with the learned potential PET-OMat"}, "ground_state": {"method": "r²SCAN+rVV10", "program": "our DFT code", "energy_above_hull_meV_per_atom": 14, "magnetic_order": "none"}, "notes_on_the_results": {"notes": ["VASP then ran HSE06 on eight of the defect's structures and on the perfect cell, with the atoms held. Those are the states that were stable in r²SCAN or might become so, and the hybrid hasn't tested any other charge. The valence-band top is the perfect cell's highest level, moved by r²SCAN's step from its k-point to the true top, and the gap of 2.1 eV is HSE06's by our DFT code. These values leave out spin–orbit coupling, which narrows the ground state's gap by 0.15 eV.", "As the Fermi level rises through the gap, the defect's charge goes from +3 to +1, then −3. (+3/+1) lies 0.38 eV above the valence-band top and 1.76 eV below the conduction-band bottom. It takes more than one electron at once, but there the charge +2 lies 0.04 eV higher, so near that a negative U isn't shown. (+1/−3) lies 0.89 eV above the valence-band top and 1.25 eV below the conduction-band bottom. It takes more than one electron at once (negative U), and there the charge 0 lies 0.37 eV higher, −1 lies 0.24 eV higher and −2 lies 0.09 eV higher.", "Counting from the valence-band top, the study from r²SCAN+rVV10's energies, in the same gap, has (+3/+2) at 0.27 eV; (+2/+1) at 0.30 eV; (+1/−2) at 0.74 eV; (−2/−3) at 0.97 eV. That study's energy at a charge of −2 isn't plain r²SCAN's, whose self-interaction tends to spread a carrier. The trapped hole's energy is taken from its orbital, as calculated in the same structure without that carrier.", "At a charge of −3, its 4 nearest Se (at first 2.84 Å away) move by up to 0.2 Å outwards, and its 2 nearest Te (at first 3.05 Å away) move by under 0.05 Å on average. At a charge of +1, one Te atom nearby moves 2.6 Å, into the empty site, and then has 3 Se at 2.72 to 2.89 Å and 1 Te at 3.17 Å. At a charge of +3, one Te atom nearby moves 3.3 Å, into the empty site, and then has 4 Se at 2.57 to 2.80 Å and 1 Te at 3.07 Å.", "With self-interaction taken out, the study in r²SCAN traps a hole 0.97 eV from the valence-band top, at a charge of −2. Methods can differ by half an eV or more on such a carrier, even on one structure.", "At a charge of +1 and +3 it has in effect become Te on Y's site beside a vacancy of Te. No barrier to that change was calculated, so a plain vacancy may persist, with other levels. Only the nearest neighbours are listed, so longer bonds may be left out."]}, "run_times": {"this_property": ["Our DFT code, r²SCAN single point, 2 runs (5 atoms): 6 s (64 k-points) and 6 s (240 k-points) on 4 vCPUs.", "Our DFT code, r²SCAN single point with band energies, 2 runs (5 atoms, 64 k-points): 5 s (bands at 9 k-points) and 10 s (bands at 78 k-points) on 4 vCPUs.", "Our DFT code, HSE06 single point with band energies (5 atoms, 72 k-points, bands at 5 k-points): 83 s on 16 vCPUs (Intel Xeon).", "Our DFT code, r²SCAN single point with band energies (5 atoms, 135 k-points, bands at 4 k-points): 10 s on 4 vCPUs (Intel Xeon).", "Our DFT code, r²SCAN DFPT Γ-point phonons, permittivity and Born charges with their ground state (5 atoms, 96 k-points, further k-points of its own for the field's response): 27 s on 16 vCPUs (Intel Xeon).", "pydefect, finite-size charge corrections, 76 runs: 1 to 3 s each on 4 vCPUs, summing to 2.6 min.", "Its runs, timed or not, include those on the perfect crystal, and the semilocal search for the defect's structures."]}}